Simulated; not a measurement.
{"formula": "K2Bi8S13", "space_group": "C2/m", "property": "relaxed structure and formation energy", "method": {"name": "r²SCAN+rVV10", "program": "dft"}, "notes": ["A learned potential took the relaxation's first steps, and DFT finished it. No distortion of lower symmetry was looked for, except any that an order of spins or orbitals brings, so the crystal may be unstable against one.", "The values with spin–orbit coupling rest on a further run, with no atom moved. All the others leave it out. In our tests on four compounds of Pb, formation energies lay 0.12 eV per atom below measured enthalpies on average without the coupling, and 0.03 below with it.", "The hull is built from a list of measured and predicted phases of these elements, in the same method. Most of those were relaxed by a learned potential and then loosely by DFT, which in a few left the potential's cell as it was.", "Without spin–orbit coupling, which lowers free atoms of Tl, Pb, Bi and Po, the cohesive energy is too high.", "A label such as Bi1 counts that element's sites, in the structure's order.", "The formation energy is relative to bcc K, rhombohedral Bi and orthorhombic S₈.", "Our list of phases has no other structure of this formula, so none was compared.", "Without spin–orbit coupling, the gap in r²SCAN+rVV10 of a compound of Pb, Bi or Po can be far wider than the real one, as it is in PbTe and Bi₂Te₃.", "With spin–orbit coupling a gap in r²SCAN+rVV10 is usually too narrow, so it needn't be nearer the real one than the gap without."], "structure": {"cell": {"a": 26.246, "b": 4.024, "c": 11.658, "beta": 92.03}, "sites": [["K", "4i", 0.4118, 0, 0.4487], ["Bi", "4i", 0.0767, 0, 0.2084], ["Bi", "4i", 0.1884, 0, 0.9524], ["Bi", "4i", 0.2801, 0, 0.6351], ["Bi", "4i", 0.4426, 0, 0.1225], ["S", "2a", 0, 0, 0], ["S", "4i", 0.1084, 0, 0.7718], ["S", "4i", 0.142, 0, 0.3813], ["S", "4i", 0.2542, 0, 0.1399], ["S", "4i", 0.2903, 0, 0.415], ["S", "4i", 0.3705, 0, 0.932], ["S", "4i", 0.48, 0, 0.6979]], "relaxed_in": "r²SCAN+rVV10", "before_relaxation": {"source": "a guess, made by putting other elements into another crystal's structure, and relaxing or resizing it with learned potentials", "space_group": "C2/m", "cell": {"a": 26.5, "b": 4.061, "c": 11.842, "beta": 92.44}, "sites": [["K", "4i", 0.4098, 0, 0.4454], ["Bi", "4i", 0.0773, 0, 0.2077], ["Bi", "4i", 0.1884, 0, 0.9544], ["Bi", "4i", 0.2804, 0, 0.6332], ["Bi", "4i", 0.4435, 0, 0.1207], ["S", "2a", 0, 0, 0], ["S", "4i", 0.1071, 0, 0.7764], ["S", "4i", 0.1428, 0, 0.3794], ["S", "4i", 0.2558, 0, 0.138], ["S", "4i", 0.2897, 0, 0.4168], ["S", "4i", 0.3716, 0, 0.9347], ["S", "4i", 0.4782, 0, 0.7004]]}}, "values": {"formation_energy_eV_per_atom": -0.629, "energy_above_hull_meV_per_atom": 0, "cohesive_energy_eV_per_atom": 3.33, "band_gap_eV": 1.37, "gap_is_direct": false, "least_direct_gap_eV": 1.52, "density_g_per_cm3": 5.85, "volume_Å3_per_atom": 26.75, "magnetic_order": "none", "formation_energy_with_spin_orbit_eV_per_atom": -0.517, "band_gap_with_spin_orbit_eV": 0.81, "least_direct_gap_with_spin_orbit_eV": 0.98, "dimensions_of_bonding": 3, "is_polar": false, "nearest_neighbours_Å": {"Bi–S": 2.59, "K–S": 3.19}, "neighbours": {"K": "7 S at 3.19 to 3.37 Å", "Bi1 and Bi4": "6 S at 2.60 to 3.10 Å [BiS₆ octahedron, uneven bonds, angles 83 to 97°]", "Bi2": "6 S at 2.74 to 2.92 Å [BiS₆ octahedron, angles 87 to 96°]", "Bi3": "5 S (1 at 2.59, 2 at 2.78 and 2 at 2.88 Å) [2 more S at 3.45 Å]", "S1": "6 Bi (4 at 2.92 and 2 at 3.10 Å)", "S2, S3 and S7": "3 Bi at 2.60 to 2.92 Å and 2 K at 3.19 to 3.37 Å", "S4": "3 Bi (1 at 2.74 and 2 at 2.76 Å)", "S5": "3 Bi (1 at 2.59 and 2 at 2.78 Å) and 1 K at 3.20 Å", "S6": "5 Bi (1 at 2.87, 2 at 2.90 and 2 at 2.97 Å)"}, "shortest_distances_of_other_pairs_Å": {"K–Bi": 3.92, "Bi–Bi": 3.94}, "lowest_mixture_of_other_formulas": [{"formula": "Bi2S3", "space_group": "Pnma", "share_of_atoms": 0.652, "formation_energy_eV_per_atom": -0.454, "structure_is_from": "the Materials Project"}, {"formula": "KBiS2", "space_group": "R-3m", "share_of_atoms": 0.348, "formation_energy_eV_per_atom": -0.952, "structure_is_from": "the Materials Project"}], "energy_above_that_mixture_meV_per_atom": -2}, "notes_on_the_results": {"notes": ["Through its 5 to 6 S, each Bi shares edges with 4 to 9 Bi, and corners with 2 to 5 Bi (Bi–S–Bi 114 to 180°). That count leaves out K.", "The relaxed crystal is itself among the listed phases, one built by analogy with a form of K₂Bi₈Se₁₃.", "No moments survive from a start with parallel spins.", "The band gap is indirect, from a point near k = (0.17, 0, 0.22) to the zone-boundary point k = (1, 0, 0). At their nearest, the two edges' k-points lie 0.23 Å⁻¹ apart. The least direct gap lies at a point near k = (1, 0, −0.17). Here k is in the reciprocal axes of the conventional cell."], "on_the_method": {"known_error": "On compounds with a large volume per atom in our tests, it missed measured formation enthalpies by 0.06 eV per atom and volumes by 1.7% on average. Its competing phases and elements may have used any of our builds. Put on one zero, their energies agreed within 0.13 meV per atom in nine of ten, but about one magnetic run in fifty ended in another state."}}, "run_times": {"relaxation_and_ground_state": ["The learned potential PET-MAD, first guess at the structure, which DFT may not use (23 atoms): 8 s on 4 vCPUs (AMD EPYC).", "r²SCAN+rVV10 single point, 2 runs (23 atoms): 14 s (20 k-points, spin-polarised) and 23 s (80 k-points) on 16 vCPUs (Intel Xeon).", "r²SCAN+rVV10 single point (23 atoms, 10 k-points): 21 s on 4 vCPUs (Intel Xeon).", "r²SCAN+rVV10 relaxation (23 atoms, 20 k-points, 7 steps): 18 s on 16 vCPUs (Intel Xeon).", "r²SCAN+rVV10 single point with band energies, 3 runs (23 atoms, 20 k-points): from 21 s (bands at 15 k-points) to 39 s (bands at 63 k-points) on 16 vCPUs (Intel Xeon), summing to 86 s.", "r²SCAN+rVV10+SOC single point with band energies, 2 runs (23 atoms, 10 k-points): 33 s (bands at 12 k-points) and 41 s (with a search for the band edges over many further k-points) on 16 vCPUs (Intel Xeon).", "Together these used 59 vCPU-minutes."]}}